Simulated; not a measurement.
{"formula": "CuAg2Ga8", "space_group": "Immm", "property": "optical response and colour of a metal", "method": {"name": "r²SCAN", "program": "dft", "known_error": "In our tests on 21 metals, its reflectance near 633 nm missed the measured one by 4 percentage points in the median, but by 19 to 28 in copper, TiN and AuAl₂, and in an earlier test by 38 in VN."}, "notes": ["The spectrum is that of independent particles, without local fields or spin–orbit coupling. The free electrons' damping isn't calculated, but taken as 0.1 eV. The transitions between bands are smeared by 0.1 eV, and their lifetimes, which would smooth peaks and dips, are left out.", "A reflectance is a flat surface's at normal incidence, and the colour is that of its mirror reflection in daylight. They and ε are means over polarisations. The film is free-standing and has that mean ε, and the sunlight is AM1.5G. The sphere is far smaller than the wavelength, and a value for a range is a mean over photon energy.", "The lowest plasmon is taken as the first energy at which ε₁ rises through zero with an ε₂ under 2, or under 5 if that zero is sharp. The strongest peak of energy loss can lie far higher. Over 8 eV ε₁ often grazes zero, so the plasmon can be many eV wide, and another zero could have counted. Its energy hasn't been tested against measurement."], "structure": {"cell": {"a": 3.988, "b": 6.377, "c": 15.392}, "sites": [["Cu", "2a", 0, 0, 0], ["Ag", "4i", 0, 0, 0.3594], ["Ga", "4h", 0, 0.2559, 0.5], ["Ga", "4j", 0.5, 0, 0.2309], ["Ga", "8l", 0, 0.2064, 0.1365]], "relaxed_in": "r²SCAN", "starting_structure": "a calculated one from the Alexandria database"}, "values": {"unscreened_plasma_energy_of_free_electrons_eV": 6.71, "least_unscreened_plasma_energy_over_polarisations_eV": 5.1, "polarisation_of_plasmon_and_onset": "along a", "lowest_plasmon_eV": 13.22, "interband_onset_eV": null, "reflectance_percent": {"450 nm": 81, "550 nm": 80, "633 nm": 80, "650 nm": 81}, "permittivity_at_633_nm": {"ε1": -31, "ε2": 29}, "interband_ε2": {"0.5 eV": 111, "0.75 eV": 101, "1 eV": 85, "1.25 eV": 61, "1.5 eV": 49, "2 eV": 28, "3 eV": 9.8, "5 eV": 3.1}, "plasmonic_quality_−ε1/ε2_at_633_nm": 1.1, "colour_CIELAB": {"L*": 92, "a*": 0, "b*": 0, "C*": 0}, "sunlight_absorbed_by_an_opaque_piece_percent": 19, "daylight_through_a_10_nm_film_percent": 12, "width_of_hyperbolic_range_eV": 0.0, "absorption_of_a_small_sphere_in_water_um2_per_um3": {"400 to 700 nm": 6.7, "700 to 1350 nm": 1.8}, "mean_interband_ε2_from_800_to_2500_nm": 79}, "ground_state": {"method": "r²SCAN", "program": "dft", "energy_above_hull_meV_per_atom": 99, "magnetic_order": "none"}, "notes_on_the_results": {"notes": ["The free electrons' plasma energy is 6.71 eV (7.8 along a, 7.0 along b and 5.1 along c). The plasmon is given for light polarised along a, where the crystal conducts best. With the transitions between bands, the lowest plasmon lies at 13.22 eV, where that polarisation's ε₁ rises through zero and ε₂, with the free electrons' part, is 0.55.", "For light polarised along a, the ε₂ of the transitions between bands is already over 1 at 0.3 eV, the lowest energy that is looked at, so no onset is given. A clear window, in which it stays under 1 just above the plasmon, is looked for only where the plasmon lies under 5 eV.", "At 633 nm, depending on the polarisation, it reflects 82% along a, 79% along b and 80% along c, a contrast of 2 points by the unrounded values.", "The absorption of a small sphere of it in water has no strong, clear peak between 0.5 and 5 eV, but rises to 120 μm² per μm³ by 5 eV. The sphere's plasmon needs ε₁ near −3.5 and a small ε₂.", "From 0.60 eV to 0.81 eV, ε₁ is negative for one polarisation and positive for another. But to count as hyperbolic it has to be larger in size than ε₂ in both, and no such range is 0.05 eV wide. Within that stretch it comes nearest at 0.69 eV, where ε is −107 + 110i along a, −79 + 86i along b and 18 + 134i along c."]}, "run_times": {"this_property": ["r²SCAN single point with independent-particle optics (11 atoms, 432 k-points, 141 bands, k·p interpolation between the k-points): 3.4 min on 4 vCPUs (AMD EPYC)."]}}